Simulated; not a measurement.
{"formula": "Ca3Mg4Si4", "space_group": "Immm", "property": "plasma frequency and Fermi velocity", "method": {"name": "r²SCAN", "program": "The DFT code and BoltzTraP2 26.3.1", "known_error": "In our tests on 28 metals, its plasma frequencies missed the measured ones by 13% in the median and were mostly too high, most of all in the magnets Fe and FeSn, at 1.7 and 2.6 times the measured."}, "notes": ["BoltzTraP2 interpolated the bands from 2758 irreducible k-points. The sums over the Fermi surface are at 300 K, without spin–orbit coupling. The plasma frequency is Drude's, unscreened. All electrons are taken to have one mean free path λ, which isn't calculated. Correlations that make electrons heavier are left out."], "caution": "Some of these results are doubtful; see the notes after them.", "structure": {"cell": {"a": 4.481, "b": 7.244, "c": 14.842}, "sites": [["Ca", "2a", 0, 0, 0], ["Ca", "4j", 0.5, 0, 0.3851], ["Mg", "8l", 0, 0.2976, 0.3285], ["Si", "4h", 0, 0.1711, 0.5], ["Si", "4i", 0, 0, 0.216]], "relaxed_in": "r²SCAN", "starting_structure": "a calculated one from the Alexandria database"}, "values": {"plasma_frequency_eV": 1.33, "rms_fermi_velocity_1e5_m_per_s": 3.59, "resistivity_times_mean_free_path_1e-16_ohm_m2": 109, "lowest_plasma_frequency_eV": 0.67, "highest_plasma_frequency_eV": 1.98, "resistivity_times_mean_free_path_along_best_axis_1e-16_ohm_m2": 56.1, "resistivity_times_mean_free_path_along_worst_axis_1e-16_ohm_m2": 301}, "ground_state": {"method": "r²SCAN", "program": "dft", "energy_above_hull_meV_per_atom": 16, "magnetic_order": "none"}, "notes_on_the_results": {"notes": ["The plasma frequency is 1.98 eV along a, 0.98 along b and 0.67 along c, with a root mean square of 1.33. On their own k-mesh, these sums have 0.12 states per eV and atom at the Fermi level.", "The resistivity times λ is 56.1 × 10⁻¹⁶ Ω m² along a, 155 along b and 301 along c, with a harmonic mean of 109.", "In this method it has few carriers, whose number rests on a slight overlap of the bands, so these figures are only rough."]}, "run_times": {"this_property": ["r²SCAN single point with band energies, 10 runs (11 atoms, 192 k-points): from 8 s (bands at 77 k-points) to 34 s (bands at 1,379 k-points) on 16 vCPUs (AMD EPYC), summing to 2.7 min.", "BoltzTraP2, band interpolation and Boltzmann transport, 5 runs (11 atoms, 4 bands): from 2 s (159 irreducible k-points) to 37 s (2,758 irreducible k-points) on 4 vCPUs (Intel Xeon), summing to 50 s.", "Together these used 47 vCPU-minutes."]}}